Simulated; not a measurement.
{"formula": "La6IrZn5", "space_group": "Cmmm", "property": "orbital make-up of the electronic states", "method": {"name": "r²SCAN, with Löwdin's projections of the states", "program": "our DFT code", "known_error": "In our tests on 61 crystals, our DFT code and VASP agreed within 0.05 eV on a centre and 1 point on a share nine times in ten, but another choice of orbitals often changes a share by 10 to 60% of itself, and typically moves a centre by 0.1 eV, or by 0.3 for an early metal's d and 0.7 for a metal's p."}, "notes": ["Our DFT code projects the states on free atoms' orbitals, made orthogonal by Löwdin's method, and our own script averages over energy, so counts and shares are approximate.", "A shell's centre is the mean energy of the middle 80% of its filled states, over all its element's atoms, and its marks are the means around their 10% and 90% points. Its count includes its share of the bonds, so a formally empty shell has one too.", "In our tests against measurement (in arXiv:1505.05245 and arXiv:2007.11150), r²SCAN put the d states of Zn and Cd 1.6 to 3.2 eV too high.", "Energies are from the Fermi level, and states are counted down to −12 eV, or −17 for La 5d and Zn 3d. A shell may have gaps between its marks, so its centre is a mean and needn't be a level. Weight in a distant band can pull a mark far out, and the centre too.", "Densities of states are of both spins, and are converged to about 5%, except beside narrow peaks and in dips. Those at the Fermi level are averaged over about 0.1 eV, so beside a steep edge they take in its tail.", "The rest of the states lies in shells that aren't named, such as most elements' outer s, or in no orbital, as between the atoms. Most metals' empty p shells aren't projected on, so their neighbours' counts and shares take in part of that weight.", "The d shell of La is wide enough to take in part of the neighbours' states, so its weight in the filled states and at the Fermi level can be too high.", "The f shell of La is empty in the free atom, so its count is mixed in from other states, and its weight in the filled states and at the Fermi level depends much on the projection.", "These states are calculated without spin–orbit coupling, which would split Ir 5d."], "values": {"filled_shells": {"La 5d": {"electrons_per_atom": 2.6, "centre_eV": -1.86, "lower_mark_eV": -4.4, "upper_mark_eV": -0.3}, "La 4f": {"electrons_per_atom": 0.2, "centre_eV": -1.25, "lower_mark_eV": -3.6, "upper_mark_eV": -0.2}, "Ir 5d": {"electrons_per_atom": 8.0, "centre_eV": -2.52, "lower_mark_eV": -2.9, "upper_mark_eV": -1.8}, "Zn 3d": {"electrons_per_atom": 9.9, "centre_eV": -7.24, "lower_mark_eV": -7.4, "upper_mark_eV": -7.1}}, "states_at_the_fermi_level_per_eV_per_atom": 0.75, "mean_states_per_eV_per_atom_in_ranges_from_the_fermi_level": {"−1.5 to 0 eV": 0.73, "−0.3 to 0 eV": 0.66, "0 to 0.3 eV": 0.81, "0 to 1.5 eV": 1.03}, "shares_at_the_fermi_level_percent": {"La 5d": 66, "La 4f": 8, "Ir 5d": 3, "Zn 3d": 1, "the rest": 21}, "states_at_the_fermi_level_per_eV_per_atom_of_its_element": {"La 5d": 1.0, "La 4f": 0.13, "Ir 5d": 0.28, "Zn 3d": 0.014}}, "structure": {"cell": {"a": 5.262, "b": 15.806, "c": 7.45}, "sites": [["La", "4k", 0, 0, 0.2364], ["La", "8n", 0, 0.3429, 0.2431], ["Ir", "2b", 0.5, 0, 0], ["Zn", "2c", 0.5, 0, 0.5], ["Zn", "4i", 0, 0.1807, 0], ["Zn", "4j", 0, 0.1753, 0.5]], "relaxed_in": "r²SCAN", "starting_structure": "a calculated one from the Alexandria database"}, "ground_state": {"method": "r²SCAN", "program": "our DFT code", "energy_above_hull_meV_per_atom": 29, "magnetic_order": "none"}, "repeats": [{"of": "the analysis of the shells", "report": ["Our own script projected VASP's r²SCAN states of our DFT code's structure on free atoms' orbitals, made orthogonal by Löwdin's method, so counts and shares are approximate.", "Filled states per atom, of the shells that this analysis covers, with their centre, and in brackets their mean energies around the 10% and the 90% mark: La 5d, 2.5 electrons at −1.85 eV (−4.33 to −0.30); La 4f, 0.2 electrons at −1.27 eV (−3.58 to −0.18); Ir 5d, 8.0 electrons at −2.52 eV (−2.92 to −1.84); Zn 3d, 9.9 electrons at −7.25 eV (−7.39 to −7.10).", "Energies are from the Fermi level, and states are counted down to −12 eV, or −17 for La 5d and Zn 3d. A shell may have gaps between its marks, and a little weight in a distant band can pull either one far out. The d shell of La is wide enough to take in part of its neighbours' states, so its count can be too high. The f shell of La is empty in the free atom, so what is counted in it is mixed in from other states, and depends much on the projection."]}, {"of": "the analysis of the Fermi level", "report": ["Our own script projected VASP's r²SCAN states of our DFT code's structure on free atoms' orbitals, made orthogonal by Löwdin's method, so counts and shares are approximate.", "States at the Fermi level, per eV and per atom of each element: La 5d 1.007, La 4f 0.135, Ir 5d 0.277 and Zn 3d 0.012. So the states there are 66% La 5d, 9% La 4f, 3% Ir 5d, 1% Zn 3d and 21% in other orbitals. The d shell of La is wide enough to take in part of its neighbours' states, so its share can be too high. The f shell of La is empty in the free atom, so its share depends much on the projection.", "All the states, of both spins, per eV and atom: 0.757 at the Fermi level. Below it they average 0.651 over 0.3 eV and 0.726 over 1.5 eV, and above it 0.809 and 1.016.", "Within 1.5 eV of the Fermi level, and averaged over about 0.1 eV, that density is highest (1.79) at +1.40 eV. It is lowest (0.43) at the lower end of that range."]}], "notes_on_the_results": {"notes": ["Within 1.5 eV of the Fermi level the density of states, per eV and atom and averaged over about 0.1 eV, is highest (1.82) at +1.40 eV. Within 1.5 eV of the Fermi level it is lowest (0.43) at the lower end of that range."]}, "run_times": {"this_property": ["Our DFT code, r²SCAN single point with density of states (12 atoms, 245 k-points, 1,521-point k-mesh for the density of states): 77 s on 16 vCPUs (Intel Xeon)."]}}